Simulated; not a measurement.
{"fragment": "AlH3Cl", "formula": "AlH3Cl", "face": "Co(0001)", "about": "Part of a network of reactions for the thermal atomic layer deposition of Co on itself. The slab was cut from the crystal at rev-vdW-DF2's lattice (a = 2.478, c = 4.003 Å), and is 6.0 Å thick, with its lowest 50% of atoms held. It's a magnet in rev-vdW-DF2, with up to 1.7 μB on an atom, and the learned potentials that proposed its structures take no spin. In rev-vdW-DF2's tests of this slab with Cl, CO and an adatom, a finer k-mesh than the energies' moved an energy of adsorption by up to 0.02 eV (1.2%), a wider cell (where the site was the same) by 0.01 eV (0.7%), and more held layers by 0.02 eV (0.9%), where the percentages are of those energies' mean size. r²SCAN+rVV10 makes the clean slab a stronger magnet than rev-vdW-DF2 does (1.80 μB an atom against 1.67), and can stand apart on it: counted from CH₄ and H₂, it puts a C atom 0.67 eV higher, against at most 0.13 on the pure metals without spin.", "method": "Plane-wave PAW DFT. rev-vdW-DF2 made the structures and vibrations, from starts that learned potentials proposed, and r²SCAN+rVV10, optB88-vdW and RPBE are single points on those structures. optB88-vdW is close kin to rev-vdW-DF2, so their agreement shows little, and RPBE has no dispersion, so it binds large fragments too weakly. A star marks what is adsorbed. Each fragment is alone in its cell on a clean face, where a film that grows is crowded and rough. Energies are electronic, with no zero-point energy unless they say so. The slab is Co64, with its lowest 32 atoms held, in a cell of 0.85 nm² by 22.5 Å, with a dipole correction. Its k-mesh is 2×2 shifted for structures and 3×3 shifted for energies, which are extrapolated from a Gaussian smearing of 0.2 eV. Each energy had a search for lower electronic states. rev-vdW-DF2's also tested for a magnet, and the other methods have spin only where it found one. Free molecules and solids were relaxed in rev-vdW-DF2 too, in cells and meshes of their own, and each method has one cutoff for them and the slab. Atoms count as bonded within 1.22 times the sum of their covalent radii plus 0.1 Å, and hollows of different stacking aren't told apart. Wavenumbers are with the slab held still, so by the reduced mass the stretch of a bond to one of its atoms is too low, by up to about half where that atom is much the lighter.", "search": "The learned potential PET-MAD relaxed 40 starts, which were made by docking it at random sites. Another learned potential relaxed 96 more starts. DFT relaxed 2 of the proposed structures.", "known_errors": ["Against 9 binding energies of H, O and small molecules on Ru, Rh and Ir, derived from measurements, the mean absolute error was 0.33 eV (29% of the mean size) in rev-vdW-DF2, 0.49 (43%) in r²SCAN+rVV10, 0.33 (29%) in optB88-vdW and 0.29 (25%) in RPBE. In rev-vdW-DF2, all of them were too strong. RPBE's error is mostly that of NH₃ and two alkanes, which it binds too weakly or not at all. In rev-vdW-DF2, 7 differences between them of over 0.2 eV (0.61 on average) were 25% off, and 100% had the right sign. So rev-vdW-DF2 missed our pass mark (0.2 eV and 25%, with differences under 50% off and 85% right in sign). Trends between faces are barely tested. No measured case had a halogen, a precursor or a large ligand, or was on Mo or a compound.", "In all 26 whole reactions that were checked against tabulated enthalpies (of metal halides, carbonyls and RuO₄), all four methods put the way from the gaseous precursor to the film too far uphill, by a mean 1.6 to 1.9 eV a molecule (47% to 57% of the mean size). Their spread doesn't show this error, and how it's shared among the steps is unknown.", "A random 75 early fragments were searched again, about three times as hard and from another seed. In rev-vdW-DF2 that found a state over 0.1 eV lower (3% of a mean formation energy) in 6 of them, by at most 0.8 eV. The larger ones among them had had about 50 to 65 starts on PET-MAD, where later ones have 112."], "first_starts_that_became_something_else_on_PET-MAD": {"AlH* + Cl* + 2 H*": 19, "AlCl* + 3 H*": 16, "Al* + Cl* + 3 H*": 4, "AlHCl* + 2 H*": 1}, "formation_energy_eV": {"reaction": "Al(solid) + HCl(g) + H2(g) → AlH3Cl*", "rev-vdW-DF2": -3.31, "r²SCAN+rVV10": -3.41, "optB88-vdW": -3.35, "RPBE": -2.47, "range": "0.94 eV, 30% of their mean size (0.10 eV without RPBE)", "signs": "agree"}, "in_rev-vdW-DF2": {"bonded": "Al to 3 Co; H to 1 Co (×3)", "bonds_to_the_slab_Å": {"Al1–Co(s)": [2.38, 2.38, 2.39], "H3–Co(s)": [1.55], "H4–Co(s)": [1.55], "H5–Co(s)": [1.56]}, "own_bonds_Å": {"Al1–Cl2": 2.1, "Al1–H3": 1.93, "Al1–H4": 1.93, "Al1–H5": 1.92}, "bader_charge_e": 0.18, "bader_charges_e": {"Al1": 2.16, "Cl2": -0.79, "H3": -0.39, "H4": -0.39, "H5": -0.4}, "work_function_eV": {"clean": 5.21, "with_it": 5.57}, "d_band_centre_of_the_bonded_atoms_when_clean_eV": -1.39, "moment_of_the_cell_μB": {"clean": 106.89, "with_it": 105.0}, "largest_move_of_a_slab_atom_Å": 0.07, "wavenumbers_cm-1": "45 47 181 191 194 208 223 251 530 598 623 653 1650 1661 1666", "poses_and_their_eV_above_it_on_the_structures_mesh": [["Al to 3 Co; H to 1 Co (×3)", 0.0], ["Al to 3 Co; H to 1 Co (×3)", 0.02]], "structure_Å": "Al1 0.00 0.00 1.89; Cl2 -0.01 0.01 3.99; H3 -1.62 -0.99 1.53; H4 0.05 1.90 1.53; H5 1.63 -0.94 1.53; Co(s) -1.29 -0.75 0.03; Co(s) 1.29 -0.75 0.03; Co(s) 0.00 1.49 0.03"}, "run_times": ["a search for a fragment's poses with the learned potential PET-MAD (69 atoms): 240 s on 16 vCPUs (Intel Xeon).", "relaxations with a learned potential, and not DFT (69 atoms): 12 s on one shared H100.", "rev-vdW-DF2 relaxation of a slab, 3 runs (64 to 69 atoms): 82 to 175 s each on 16 vCPUs (AMD EPYC, Intel Xeon).", "rev-vdW-DF2 single point on a slab, with a search for lower electronic states, 3 runs (64 to 69 atoms): 138 to 294 s each on 16 vCPUs (AMD EPYC, Intel Xeon).", "r²SCAN+rVV10 single point on a slab, with a search for lower electronic states, 2 runs (64 to 69 atoms): 241 to 320 s each on 16 vCPUs (AMD EPYC).", "optB88-vdW single point on a slab, with a search for lower electronic states, 2 runs (64 to 69 atoms): 177 to 277 s each on 16 vCPUs (AMD EPYC, Intel Xeon).", "RPBE single point on a slab, with a search for lower electronic states, 2 runs (64 to 69 atoms): 124 to 191 s each on 16 vCPUs (AMD EPYC).", "rev-vdW-DF2 force constants of an adsorbate by finite differences in the DFT code (69 atoms): 620 s on 16 vCPUs (Intel Xeon)."]}